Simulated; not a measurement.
{"formula": "MgSn2Se4", "space_group": "C2/m", "property": "lattice thermal conductivity", "of": {"temperature_K": 600}, "method": {"name": "the phonons' Boltzmann equation with three-phonon, four-phonon and isotope scattering, and wave-like tunnelling between branches, on forces from r²SCAN+rVV10", "program": "The DFT code, phono3py 4.13 and FourPhonon 1.3, with our own scripts for the force constants", "known_error": "In our tests near 300 K, some in PBEsol, crystals that were too anharmonic for this method or had imaginary modes came out at 0.3 to 4 times the measured value."}, "notes": ["The crystal is taken as perfectly ordered, and any mixing of its elements on one kind of site, as in a solid solution, would usually lower the conductivity, and greatly if their masses differ widely.", "An element's sites are numbered in the order in which the structure lists them.", "Wavevectors q are in the reciprocal axes of the conventional cell.", "The values leave out spin–orbit coupling."], "caution": "Some of these results are doubtful; see the notes after them.", "structure": {"cell": {"a": 13.996, "b": 4.118, "c": 6.479, "beta": 110.24}, "sites": [["Mg", "2a", 0, 0, 0], ["Sn", "4i", 0.2874, 0, 0.3071], ["Se", "4i", 0.0764, 0, 0.4546], ["Se", "4i", 0.3686, 0, 0.9937]], "relaxed_in": "r²SCAN+rVV10", "starting_structure": "a calculated one from the Alexandria database"}, "values": {"conductivity_W_per_m_K": null}, "ground_state": {"method": "r²SCAN+rVV10", "program": "dft", "energy_above_hull_meV_per_atom": 95, "magnetic_order": "none"}, "notes_on_the_results": {"notes": ["The conductivity isn't settled, since in displacements as large as thermal motion's at 600 K the cubic forces are 31.0% of the harmonic ones, and we trust force constants of the lattice at rest only up to 30%. The fitted force constants give no imaginary phonon.", "Its phonons' widths are on average 12.4% of their frequencies, where we trust this perturbation theory only up to 8%. Without four-phonon scattering, whose calculated rates are unsure once they are so high, the mean width would be 7.6%. The solution itself came to 0.55 W/(m K), as a mean over directions. That and the figures below may be far off, and count as no values. In our tests, crystals that were too anharmonic mostly came out at 0.4 to 0.9 times their measured conductivities, but CuI at 4 times. The force constants were fitted to the forces in 206 randomly displaced supercells, with Born charges found by perturbation theory with r²SCAN.", "By direction, the solution came to 0.51 W/(m K) along a, 0.63 along b and 0.52 along c, and its principal values are 0.50, 0.53 and 0.63. The lowest lies 28° from a.", "The heat capacity is 1.64 MJ/(m³ K). In displacements as large as classical thermal motion's, the cubic forces are 31% of the harmonic ones. The strongest bonds set that figure, which says little of a loosely held atom. Over all the modes, most of which carry little heat, the phonons' widths are on average 12.4% of their frequencies, and would be 7.6% without four-phonon scattering. Four-phonon collisions make 30% of the scattering of those that carry the heat.", "Half of the heat is carried by phonons below 31 cm⁻¹, and nine tenths below 104, in a spectrum that reaches 240 and whose widest gap runs from 160 to 181. Half is carried by free paths of over 5.9 nm, in modes that hold 0.63% of the heat capacity. Half is carried by phonons that are faster than 1.7 km/s, and half by those that live longer than 2.9 ps. These medians follow whichever modes still carry the heat, so more scattering can raise them.", "By frequency, in steps of 20 cm⁻¹ from zero, the shares of the heat are 28, 31, 15, 9, 5, 4 and 2%, with 4% above 140. By branch, counted from the lowest at each wavevector, the first 6 carry 20, 26, 20, 12, 4 and 3%, and the other 15 together 16%.", "These are the 8 modes with the largest shares of the heat on this mesh of 1,650 wavevectors, each with its number of equivalent wavevectors, its frequency, speed and lifetime, and their joint share: branch 3 at q = (1/5, 0, −1/11), ×2, 23 cm⁻¹, 3.9 km/s, 14 ps, 3.1%; branch 2 at q = (1/5, 0, 0), ×2, 12 cm⁻¹, 2.4 km/s, 36 ps, 2.9%; branch 2 at q = (0, 0, 1/11), ×2, 12 cm⁻¹, 2.4 km/s, 36 ps, 2.7%; branch 3 at q = (1/5, 0, 0), ×2, 17 cm⁻¹, 3.2 km/s, 19 ps, 2.7%; branch 3 at q = (0, 1/15, 0), ×2, 20 cm⁻¹, 3.6 km/s, 13 ps, 2.7%; branch 2 at q = (1/5, 1/15, 0), ×4, 16 cm⁻¹, 2.2 km/s, 16 ps, 1.9%; branch 1 at q = (1/5, 1/15, 0), ×4, 13 cm⁻¹, 1.7 km/s, 23 ps, 1.8%; branch 1 at q = (0, 1/15, 0), ×2, 11 cm⁻¹, 2.0 km/s, 25 ps, 1.6%. The modes nearest Γ also stand for the longer waves that the mesh misses, so their shares, and those of the lowest frequencies, depend on the mesh. The four-phonon rates are sampled at random, so the lifetime and share of a mode that is scattered mostly that way can be far off.", "It would be 34% higher without four-phonon scattering, the same with one isotope of each element, and the same by relaxation times, which treat every collision as resisting the flow. Tunnelling between modes gives 36% of it, or 0.20 W/(m K), which is left out of the shares of the heat above. Our own correction for the longest sound waves, which phono3py's mesh samples poorly, gives 9% of the conductivity. In grains of 100 nm, whose walls scatter every phonon, it is 0.50 W/(m K), or 91% as much. That includes 0.20 W/(m K) of tunnelling, which was calculated again with the walls' scattering added to the modes' widths. Of the heat in those grains, tunnelling aside, half is carried below 37 cm⁻¹ and nine tenths below 111, and the lowest three branches carry 61%. With tunnelling, the conductivity within such a grain is 0.45 W/(m K) along a, 0.58 along b and 0.46 along c. Tunnelling isn't calculated again for the mean values without four-phonon scattering and with one isotope of each element, but is held at 0.20 W/(m K).", "By the fitted force constants, the lowest optical mode at Γ is 35 cm⁻¹, moving the atoms mostly along b, with 78% of its kinetic energy on Sn and 22% on Se (20% on Se1); and the lowest mode of the waves that double the cell, at q = (1, 0, 1/2), is 23 cm⁻¹, with 54% of its kinetic energy on Sn and 46% on Se (34% on Se1 and 12% on Se2). Under 40 cm⁻¹ the fit can be off by tens of cm⁻¹, and can hide a weak instability. A mode can be low because its atoms are heavy, so these shares needn't show which atom is held most loosely.", "At 600 K its phonons are strongly damped. Heat then also shifts their frequencies, which is left out, and can change the value by a third or more.", "A separate calculation of its harmonic spectrum, by frozen waves, found no imaginary mode at its own wavevectors.", "The remaining notes are on the crystal's structure and ground state.", "In r²SCAN+rVV10, a gap as narrow as this crystal's is often half the real one, or less."]}, "run_times": {"this_property": ["Drawing of randomly displaced supercells: 1 s on 4 vCPUs (AMD EPYC).", "r²SCAN+rVV10 single point, 152 runs: from 7 s (21 atoms, 18 k-points) to 25 s (35 atoms, 32 k-points) on 16 vCPUs, summing to 29 min.", "r²SCAN+rVV10 single point, 58 runs: from 12 s (21 atoms, 8 k-points) to 28 s (28 atoms, 9 k-points) on 4 vCPUs (AMD EPYC), summing to 19 min.", "r²SCAN DFPT permittivity and Born charges with their ground state (7 atoms, 243 k-points, further k-points of its own for the field's response): 61 s on 16 vCPUs (AMD EPYC).", "phono3py and FourPhonon, phonon Boltzmann transport with three-phonon scattering and randomly sampled four-phonon processes, after a fit of force constants to given forces (7 atoms, 1,650 three-phonon q-points): 6.7 min on 16 vCPUs (AMD EPYC).", "Together these used 11 vCPU-hours."]}}